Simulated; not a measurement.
{"formula": "Nb2Fe5AlB2", "space_group": "P4/mbm", "property": "orbital make-up of the electronic states", "method": {"name": "r²SCAN, with Löwdin's projections of the states", "program": "our DFT code", "known_error": "In our tests on 61 crystals, our DFT code and VASP agreed within 0.05 eV on a centre and 1 point on a share nine times in ten, but another choice of orbitals often changes a share by 10 to 60% of itself, and typically moves a centre by 0.1 eV, or by 0.3 for an early metal's d and 0.7 for a metal's p."}, "notes": ["Our DFT code projects the states on free atoms' orbitals, made orthogonal by Löwdin's method, and our own script averages over energy, so counts and shares are approximate.", "A shell's centre is the mean energy of the middle 80% of its filled states, over all its element's atoms, and its marks are the means around their 10% and 90% points. Its count includes its share of the bonds, so a formally empty shell has one too.", "Energies are from the Fermi level, and states are counted down to −12 eV, or −17 for Nb 4d, Al 3p and B 2p. A shell may have gaps between its marks, so its centre is a mean and needn't be a level. Weight in a distant band can pull a mark far out, and the centre too.", "Densities of states are of both spins, and are converged to about 5%, except beside narrow peaks and in dips. Those at the Fermi level are averaged over about 0.1 eV, so beside a steep edge they take in its tail.", "The rest of the states lies in shells that aren't named, such as most elements' outer s, or in no orbital, as between the atoms. Most metals' empty p shells aren't projected on, so their neighbours' counts and shares take in part of that weight.", "The remaining notes are on the crystal's structure and ground state.", "r²SCAN puts the magnetic metals Cr, Fe and Co too low in energy beside many of their compounds, so one that has been made can seem unstable, most of all where that element is among its competing phases."], "caution": "The crystal's structure or ground state is in some doubt; see the notes after the results.", "structure": {"cell": {"a": 8.634, "c": 2.907}, "sites": [["Nb", "4g", 0.177, 0.677, 0], ["Fe", "2c", 0, 0.5, 0.5], ["Fe", "8j", 0.0684, 0.22, 0.5], ["Al", "2a", 0, 0, 0], ["B", "4g", 0.3785, 0.8785, 0]], "relaxed_in": "r²SCAN", "starting_structure": "a calculated one from the Alexandria database"}, "values": {"filled_shells": {"Nb 4d": {"electrons_per_atom": 4.2, "centre_eV": -3.07, "lower_mark_eV": -6.1, "upper_mark_eV": -1.1}, "Fe 3d": {"electrons_per_atom": 6.9, "centre_eV": -2.03, "lower_mark_eV": -4.4, "upper_mark_eV": -0.6}, "Al 3p": {"electrons_per_atom": 2.4, "centre_eV": -3.53, "lower_mark_eV": -6.8, "upper_mark_eV": -1.4}, "B 2p": {"electrons_per_atom": 2.7, "centre_eV": -4.27, "lower_mark_eV": -6.5, "upper_mark_eV": -1.9}}, "states_at_the_fermi_level_per_eV_per_atom": 0.29, "mean_states_per_eV_per_atom_in_ranges_from_the_fermi_level": {"−1.5 to 0 eV": 1.12, "−0.3 to 0 eV": 0.44, "0 to 0.3 eV": 0.39, "0 to 1.5 eV": 0.73}, "shares_at_the_fermi_level_percent": {"Fe 3d": 71, "Nb 4d": 16, "B 2p": 4, "Al 3p": 2, "the rest": 8}, "states_at_the_fermi_level_per_eV_per_atom_of_its_element": {"Nb 4d": 0.23, "Fe 3d": 0.42, "Al 3p": 0.053, "B 2p": 0.052}}, "ground_state": {"method": "r²SCAN", "program": "our DFT code", "energy_above_hull_meV_per_atom": 181, "magnetic_order": "ferromagnetic"}, "notes_on_the_results": {"notes": ["Within 1.5 eV of the Fermi level the density of states, per eV and atom and averaged over about 0.1 eV, is highest (1.65) at −1.45 eV. Within 1.5 eV of the Fermi level it is lowest (0.28) at −0.05 eV.", "The remaining notes are on the crystal's structure and ground state.", "DFT often gives a metal weak moments that the real one lacks, so this one's may not be real.", "In its magnetic order, a distortion shifts atoms by up to 0.03 Å, which is averaged out in the structure that is given."]}, "run_times": {"this_property": ["Our DFT code, r²SCAN single point with density of states (40 atoms, 96 k-points, 768-point k-mesh for the density of states, spin-polarised): 7.5 min on 16 vCPUs (AMD EPYC)."]}}